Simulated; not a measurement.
{"formula": "C7H8BrCuNO", "space_group": "P-1", "property": "magnetic ground state among collinear orders", "method": {"name": "r²SCAN+rVV10", "program": "dft", "known_error": "On insulators without a U in our tests, it told rightly whether a magnet has a net moment or is an antiferromagnet in 124 of 135, missed measured ordered moments by 0.4 μB on average, and gave an order to 9 of 22 that really have none. Its competing phases and elements may have used any of our builds. Put on one zero, their energies agreed within 0.13 meV per atom in nine of ten, but about one magnetic run in fifty ended in another state."}, "notes": ["The moments are spins alone, and a site's is that within a sphere whose radius is about 0.4 of its atom's shortest bond.", "r²SCAN binds monovalent Cu in oxides too weakly against divalent Cu and the metal, by about 0.1 eV for each Cu atom in our test against measurement. So it makes Cu₂O unstable against CuO and Cu, though the real one is stable. r²SCAN binds monovalent Cu in halides too weakly against divalent Cu and the metal, by 0.3 to 0.5 eV for each Cu atom in our tests against measurement. So it makes the real CuCl, CuBr and CuI unstable, and halides with less Cu too stable.", "Without a U, the gap in r²SCAN+rVV10 of a compound with moments on an open d shell can be several times too narrow."], "caution": "Some of these results are doubtful; see the notes after them.", "values": {"magnetic_order": "antiferromagnetic", "kind_of_order_is_decided_in_this_method": true, "net_moment_μB_per_formula_unit": 0.0, "site_moments_μB": {"N": [0.05, -0.05], "Cu": [0.55, -0.55], "Br": [0.06, -0.06]}, "list_of_orders": [{"order": "the ground state's order (spins opposed in all of the Cu–Cu pairs at 2.97 Å, all at 4.08 Å, none at 8.30 Å and none at 8.66 Å)", "energy_meV_per_magnetic_atom": -59}, {"order": "spins opposed in all of the Cu–Cu pairs at 2.97 Å, all at 4.08 Å, none at 8.30 Å and all at 8.66 Å", "energy_meV_per_magnetic_atom": -59}, {"order": "spins opposed in all of the Cu–Cu pairs at 2.97 Å, all at 4.08 Å, all at 8.30 Å and none at 8.66 Å", "energy_meV_per_magnetic_atom": -59}, {"order": "spins opposed in all of the Cu–Cu pairs at 2.97 Å, all at 4.08 Å, all at 8.30 Å and all at 8.66 Å", "energy_meV_per_magnetic_atom": -59}, {"order": "parallel spins", "energy_meV_per_magnetic_atom": 0}]}, "structure": {"cell": {"a": 4.079, "b": 8.348, "c": 11.468, "alpha": 90.95, "beta": 90.45, "gamma": 97.96}, "sites": [["N", "2i", 0.0064, 0.1171, 0.2429], ["H", "2i", -0.0021, 0.5075, 0.1817], ["H", "2i", 0.1403, 0.6641, 0.4507], ["H", "2i", 0.1902, 0.9432, 0.1435], ["H", "2i", 0.2297, 0.3868, 0.469], ["H", "2i", 0.2619, 0.4177, -0.0012], ["H", "2i", 0.2745, 0.5611, 0.642], ["H", "2i", 0.3632, 0.1322, 0.9796], ["H", "2i", 0.4435, 0.7673, 0.6248], ["Cu", "2i", 0.0874, 0.0312, 0.628], ["C", "2i", 0.0013, 0.6977, 0.5266], ["C", "2i", 0.0449, 0.3838, 0.1687], ["C", "2i", 0.0491, 0.728, 0.7448], ["C", "2i", 0.153, 0.0692, 0.1465], ["C", "2i", 0.1927, 0.334, 0.0685], ["C", "2i", 0.2136, 0.6841, 0.6357], ["C", "2i", 0.2496, 0.1742, 0.0573], ["O", "2i", 0.0678, 0.1425, 0.4844], ["Br", "2i", 0.4034, 0.2465, 0.7339]], "relaxed_in": "r²SCAN+rVV10", "starting_structure": "a measured one from the Crystallography Open Database"}, "ground_state": {"method": "r²SCAN+rVV10", "program": "dft", "energy_above_hull_meV_per_atom": 221}, "notes_on_the_results": {"notes": ["By their coarse meshes of k-points, the list's energies can be several meV off.", "Some of its opposed spins lie within one molecule or ion, so they may only be paired there, with no long-range order.", "Spins are opposed in all of the Cu–Cu pairs at 3.03 Å and in all at 4.08 Å. The spins form (101) layers 1.6 to 2.2 Å apart, two up and two down.", "This is the lowest state found from 18 collinear starts. The list's distances and energies, per Cu, are from rougher runs with fewer k-points, on the structure relaxed from parallel spins. With the two compared states relaxed and with the full k-points, this state lies 80 meV per Cu below parallel spins. The list leaves out further states, from −58 up."]}}